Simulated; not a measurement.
{"formula": "AlSbSe3", "space_group": "Cmc2_1", "property": "Pockels effect", "method": {"name": "r²SCAN perturbation theory for χ⁽²⁾, the Raman tensors and the Born charges, and r²SCAN+rVV10 finite displacements for the vibrations at Γ, in a clamped cell at 0 K and at low optical frequency", "program": "The DFT code, with our own scripts for combining those by Veithen, Gonze and Ghosez's formula", "known_error": "In our tests on ten bulk crystals with gaps over 1.5 eV in r²SCAN, a main entry was typically 16% from the measured one and 0.6 to 1.3 times it, but three or four times off against films of AlN and GaN, and other entries were rougher."}, "notes": ["r is in Voigt's notation, with x, y and z along a, b and c. Symmetry gives the entries that aren't listed, and all change sign in the inverted crystal.", "Each largest value is over all polarisations of the light and directions of the field. The field's sense, which isn't given, is the one that makes r positive, and its parts' signs follow that.", "A field E changes the refractive index n by −n³rE/2.", "The values leave out spin–orbit coupling.", "The remaining notes are on the crystal's structure and ground state.", "The gap in r²SCAN+rVV10 is typically 20 to 30% too narrow, by our tests.", "With spin–orbit coupling a gap in r²SCAN+rVV10 is usually too narrow, so it needn't be nearer the real one than the gap without."], "caution": "The crystal's structure or ground state is in some doubt; see the notes after the results.", "values": {"largest_r_pm_per_V": 6.06, "largest_n3r_pm_per_V": 125, "largest_n3r_over_the_permittivity_along_the_field_pm_per_V": 11.7, "of_the_largest_r": {"light_polarised": "at θ = 44° from z and φ = 90° from x", "field": "at θ = 45° from z and φ = 90° from x", "electrons_part_pm_per_V": 2.53, "ions_part_pm_per_V": 3.52, "clamped_permittivity_along_the_field": 12.2, "vibrations_that_give_most": [{"frequency_cm-1": 156, "part_pm_per_V": 1.66, "kinetic_energy": "53% on Sb and 47% on Se"}, {"frequency_cm-1": 194, "part_pm_per_V": 1.09, "kinetic_energy": "89% on Se and 11% on Sb"}, {"frequency_cm-1": 142, "part_pm_per_V": 0.85, "kinetic_energy": "86% on Se and 11% on Sb"}]}, "of_the_largest_n3r_over_the_permittivity": {"light_polarised": "at θ = 40° from z and φ = 90° from x", "field": "at θ = 69° from z and φ = 90° from x", "refractive_index": 2.744, "r_pm_per_V": 5.46, "electrons_part_pm_per_V": 2.43, "ions_part_pm_per_V": 3.03, "clamped_permittivity_along_the_field": 9.68, "vibrations_that_give_most": [{"frequency_cm-1": 142, "part_pm_per_V": 1.1, "kinetic_energy": "86% on Se and 11% on Sb"}, {"frequency_cm-1": 156, "part_pm_per_V": 0.76, "kinetic_energy": "53% on Sb and 47% on Se"}]}, "r_pm_per_V": {"r33": 4.37, "r42": 4.27, "r23": 4.22, "r51": -1.52, "r13": 0.41}, "electrons_parts_pm_per_V": {"r33": 0.27, "r42": 2.17, "r23": 2.59, "r51": 0.96, "r13": 0.78}, "ions_parts_pm_per_V": {"r33": 4.1, "r42": 2.1, "r23": 1.63, "r51": -2.48, "r13": -0.38}, "refractive_indices_for_light_polarised": {"along a": 3.154, "along b": 2.609, "along c": 2.85}}, "structure": {"cell": {"a": 3.969, "b": 21.925, "c": 6.336}, "sites": [["Al", "4a", 0, 0.1111, 0], ["Sb", "4a", 0, 0.3423, 0.0627], ["Se", "4a", 0, 0.0859, 0.3596], ["Se", "4a", 0, 0.2091, 0.8424], ["Se", "4a", 0, 0.4365, 0.3355]], "relaxed_in": "r²SCAN+rVV10", "starting_structure": "a calculated one from the Alexandria database"}, "ground_state": {"method": "r²SCAN+rVV10", "program": "dft", "energy_above_hull_meV_per_atom": 32, "magnetic_order": "none"}, "notes_on_the_results": {"notes": ["The electrons' response keeps r²SCAN's own gap, which is about 1.7 eV on its k-mesh, though a mesh can miss the band edges. The cell is clamped, as above its acoustic resonances, so the part that a piezoelectric strain adds is left out.", "The product n³r is largest for about the same light and field as r.", "The remaining notes are on the crystal's structure and ground state.", "In a separate calculation of its elastic constants at 0 K, a strain lowered the structure's energy, so it came out mechanically unstable. These values are for it undistorted."]}, "run_times": {"this_property": ["r²SCAN DFPT Raman tensors and χ⁽²⁾ with their ground state (10 atoms, 36 k-points, 243-point k-mesh for the density and further k-points of its own for the field's response): 5.4 min on 16 vCPUs (AMD EPYC).", "r²SCAN+rVV10 finite-difference Γ-point phonons with their ground state (10 atoms, 60 k-points): 80 s on 16 vCPUs (Intel Xeon).", "r²SCAN DFPT permittivity and Born charges with their ground state (10 atoms, 60 k-points, further k-points of its own for the field's response): 74 s on 4 vCPUs (AMD EPYC 9R45).", "Together these used 1.9 vCPU-hours."]}}